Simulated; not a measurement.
{"material": "amorphous Al₅₀Sc₅₀ oxide", "nominal_atomic_percent": {"Al": 20.0, "O": 60.0, "Sc": 20.0}, "how_its_cells_were_made": "The learned potential PET-MAD-S 1.6 cooled 6 melts of about 100 atoms (starting temperature 3400 to 3600 K) at 74 to 230 K/ps, with its pressure corrected to DFT's, to 45% of their starting temperature, and then to 300 K in a few ps. VASP, in r²SCAN+rVV10 without spin, then relaxed each glass's atoms and volume at 0 K. Springs kept the hot anions from pairing. So fast a quench leaves more disorder than a real glass has, and the composition may really crystallise or unmix.", "cell": "Number 5 of 6. One cell's values scatter about the glass's.", "atoms_in_the_cell": {"Al": 20, "O": 60, "Sc": 20}, "structure": {"method": "A learned potential's quench, last relaxed in r²SCAN+rVV10 by our DFT code.", "cubic_cell_side_angstrom": 10.536, "positions_angstrom": {"Al": [[1.99, 9.13, 0.97], [1.05, 0.33, 8.53], [5.35, 6.03, 9.84], [7.95, 8.19, 10.0], [9.21, 6.78, 6.11], [8.69, 9.53, 7.18], [6.36, 0.36, 8.97], [1.08, 9.55, 3.76], [3.07, 6.92, 4.34], [7.84, 0.52, 1.06], [8.57, 8.61, 2.43], [2.49, 4.41, 10.44], [5.33, 1.47, 0.57], [6.32, 5.04, 7.04], [2.19, 1.49, 0.56], [3.43, 5.84, 7.79], [1.64, 4.11, 2.7], [6.27, 1.9, 6.3], [4.52, 4.9, 2.38], [8.94, 1.49, 8.62]], "O": [[2.57, 2.74, 9.81], [2.97, 0.67, 4.86], [1.3, 2.58, 1.64], [6.06, 1.31, 4.63], [8.98, 6.9, 1.86], [1.81, 10.19, 2.31], [6.6, 5.19, 8.84], [8.6, 4.43, 0.35], [5.47, 5.25, 0.94], [4.89, 9.16, 5.65], [1.87, 5.75, 3.72], [2.02, 8.35, 4.63], [9.89, 0.17, 7.81], [3.77, 5.16, 9.52], [10.13, 8.63, 3.35], [6.92, 4.92, 3.12], [7.87, 1.02, 9.87], [1.85, 10.43, 10.15], [1.96, 3.22, 4.21], [6.24, 6.57, 6.15], [4.63, 1.76, 6.85], [0.06, 4.83, 2.18], [8.45, 9.29, 0.75], [6.62, 1.87, 1.7], [4.93, 9.87, 8.26], [9.29, 1.5, 1.58], [0.06, 1.77, 9.57], [7.55, 9.18, 5.88], [2.26, 4.39, 7.55], [0.74, 4.62, 10.0], [9.11, 3.19, 8.08], [3.61, 8.53, 0.5], [8.45, 5.47, 6.98], [4.66, 4.59, 7.2], [3.77, 1.42, 1.31], [0.29, 0.34, 4.65], [4.51, 6.4, 3.44], [3.02, 6.43, 6.05], [1.9, 1.57, 7.5], [4.77, 7.16, 8.45], [5.33, 1.9, 9.42], [6.83, 8.09, 2.93], [7.96, 10.32, 2.96], [0.32, 3.33, 6.22], [0.29, 6.17, 5.71], [2.92, 4.67, 1.58], [2.09, 9.58, 7.6], [8.62, 6.54, 4.5], [8.63, 2.64, 4.33], [2.18, 7.1, 8.37], [6.85, 3.56, 6.14], [6.5, 7.35, 0.1], [6.0, 10.33, 0.29], [4.74, 3.34, 3.22], [1.06, 7.67, 1.02], [4.91, 10.04, 2.89], [9.84, 8.2, 6.92], [7.53, 9.09, 8.52], [9.07, 6.87, 9.61], [7.34, 1.02, 7.44]], "Sc": [[5.97, 8.37, 7.1], [1.38, 7.81, 6.7], [3.72, 10.53, 6.59], [3.4, 8.6, 9.03], [1.42, 1.74, 5.46], [6.58, 6.54, 4.21], [3.98, 3.0, 8.25], [0.83, 3.23, 8.28], [9.38, 1.06, 3.47], [1.72, 4.76, 5.61], [5.37, 8.79, 1.44], [8.91, 3.71, 6.03], [6.72, 2.93, 3.41], [10.1, 3.09, 0.76], [8.53, 5.01, 8.97], [4.07, 1.31, 3.35], [6.36, 9.83, 4.29], [10.4, 6.55, 3.47], [10.43, 6.27, 0.48], [7.42, 5.68, 1.35]]}}, "density": {"method": "The volume that VASP's r²SCAN+rVV10 gave after the learned potential's quench.", "known_error": "It was 4% from the measured density (root mean square) in 45 oxide glasses and dense films.", "g_per_cm3": 3.41}, "thermal_conductivity": {"method": "Calculated by the harmonic theory of Allen and Feldman, in r²SCAN+rVV10 without spin, by our plane-wave PAW DFT code. That relaxed the cell's atoms again at its volume, to 0.003 eV/Å, and found its force constants by perturbation theory, at 500 eV and Γ. They were interpolated to 4×4×4 wavevectors, with the long-ranged forces of the Born charges. A mode's diffusivity sums its couplings to the others by the heat flux, and we gave that sum's delta function a Gaussian's standard deviation of 1.4 meV, which is four spacings of the lower half of the modes. The modes have Bose–Einstein statistics, and the structure is frozen at every temperature. Anharmonicity, the long free paths of sound waves, any electrons' heat and a film's interfaces are left out.", "known_error": "It usually reads low, and it failed its check on films. For about 55 bulk oxide glasses at room temperature, it gave a median 0.8 of the measured value, and 0.65 to 1.1 for eight in ten. About a quarter of those were measured as diffusivities, which we multiplied by our own heat capacities. For 19 oxide and nitride films the median was 0.8 too, but that range was 0.5 to 1.6, and it predicted the changes between one laboratory's films no better than assuming none. In–Zn and In–Ga–Zn oxides read 0.45 to 0.75, and no oxide of Hf or Zr could be checked. Other temperatures are nearly unchecked, and the cold values can be much lower still, as Si₃N₄'s was at 100 K.", "at_300_k_w_per_m_k": 1.3, "along_x_y_and_z_at_300_k_w_per_m_k": [1.32, 1.25, 1.35], "by_temperature_w_per_m_k": {"100 K": 0.535, "150 K": 0.823, "200 K": 1.04, "250 K": 1.19, "300 K": 1.3, "400 K": 1.44, "500 K": 1.52, "600 K": 1.57}}, "dielectric_response": {"method": "Perturbation theory in r²SCAN+rVV10 by our DFT code, on a shifted 2×2×2 mesh, with the ions' part from the harmonic modes at Γ. One soft mode can dominate that part in a cell.", "known_error": "These weren't themselves checked against measurements. In 356 oxide cells both constants were a median 2% above those of a method in VASP, whose static constant erred by about 25% against measured oxides. That one was 1.6 to 1.8 times too high for five of nine films with much La or Zr, and only 0.4 to 0.6 of the four highest measured constants, those of Nb₂O₅, SrTa₂O₆, LaLuO₃ and a bismuth borate.", "electronic_dielectric_constant": 3.46, "static_dielectric_constant": 12.2, "mean_born_charges_e": {"Al": 2.87, "O": -2.13, "Sc": 3.51}}, "notes_on_the_results": {"remarks": ["1 of the 6 melts showed Bragg peaks at first, and ended amorphous only when cooled again, faster."]}, "run_times": ["r²SCAN+rVV10 relaxation, perturbation theory with a field and Allen–Feldman sums in our DFT code (100 atoms): 440 s on 16 vCPUs (AMD EPYC)."]}